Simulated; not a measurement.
{"formula": "C16H16N6O8", "space_group": "C2", "property": "band gap under pressure", "method": {"name": "r²SCAN+rVV10, from cells of slightly less and more volume with the shape and atoms relaxed, at 0 K", "program": "dft", "known_error": "In our tests of r²SCAN on nine mostly stiff crystals without moments, the gap's dE/d ln V was on average 1.0 eV from the measured one and its dE/dP 7 meV per GPa, though a soft crystal's error per GPa can be many times that."}, "notes": ["Its molecules, chains or layers are only weakly bound to one another, so the modulus, and any slope per GPa, is rough.", "The remaining notes are on the crystal's structure and ground state.", "In a crystal of molecules, the gap in r²SCAN+rVV10 was typically 35 to 45% narrower than by G₀W₀ in our tests."], "structure": {"cell": {"a": 12.465, "b": 7.516, "c": 10.092, "beta": 114.06}, "sites": [["C", "4c", 0.0164, 0, 0.1943], ["C", "4c", 0.046, 0.9823, 0.9667], ["C", "4c", 0.1021, 0.9304, 0.4269], ["C", "4c", 0.1041, 0.1158, 0.4138], ["C", "4c", 0.1496, 0.8472, 0.5615], ["C", "4c", 0.1521, 0.2261, 0.5343], ["C", "4c", 0.2011, 0.9567, 0.6815], ["C", "4c", 0.2022, 0.1427, 0.6683], ["H", "4c", 0.0256, 0.7332, 0.2575], ["H", "4c", 0.0324, 0.2794, 0.2243], ["H", "4c", 0.1025, 0.0994, 0.0071], ["H", "4c", 0.1466, 0.7045, 0.5734], ["H", "4c", 0.1514, 0.3694, 0.5233], ["H", "4c", 0.19, 0.8467, 0.0133], ["H", "4c", 0.2405, 0.8973, 0.7885], ["H", "4c", 0.2443, 0.2221, 0.7653], ["O", "4c", 0.0119, 0.5042, 0.7774], ["O", "4c", 0.1093, 0.8232, 0.0031], ["O", "4c", 0.1605, 0.3719, 0.9438], ["O", "4c", 0.1901, 0.5831, 0.8158], ["N", "4c", 0.047, 0.8645, 0.2872], ["N", "4c", 0.0509, 0.1526, 0.267], ["N", "4c", 0.1224, 0.4884, 0.8461]], "relaxed_in": "r²SCAN+rVV10", "starting_structure": "a measured one from the Crystallography Open Database"}, "values": {"gap_slope_with_pressure_meV_per_GPa": -72.9, "gap_slope_with_log_volume_eV": 1.16, "least_direct_gap_slope_with_log_volume_eV": 1.18, "hydrostatic_bulk_modulus_GPa": 16.0}, "ground_state": {"method": "r²SCAN+rVV10", "program": "dft", "energy_above_hull_meV_per_atom": 350, "band_gap_eV": 3.5, "magnetic_order": "none"}, "notes_on_the_results": {"notes": ["With 2% less and more volume (steps of 0.02 in ln V), and the shape and atoms relaxed, the pressure changes by +0.34 and −0.29 GPa, which is a bulk modulus of 16.0 GPa. Each 1% of volume changes a by 0.65%, b by 0.18% and c by 0.39%, and the angles too.", "The r²SCAN+rVV10 gap changes by −25 meV when squeezed and by +22 meV when stretched, so dE/d ln V is 1.16 eV and dE/dP is −72.9 meV per GPa.", "The gap stays direct, so the least direct gap has nearly the same slope.", "The remaining notes are on the crystal's structure and ground state.", "Its volume ends 7% smaller than in the measured structure from which it began. The calculation leaves out thermal and zero-point expansion."]}, "run_times": {"this_property": ["r²SCAN+rVV10 relaxation in a fixed cell, 9 runs (46 atoms, 96 k-points): from 23 s (1 step) to 2.4 min (9 steps) on 16 vCPUs (Intel Xeon), summing to 12 min.", "r²SCAN+rVV10 single point with band energies, 3 runs (46 atoms, 24 k-points, bands at 35 k-points): 25 to 30 s each on 16 vCPUs (Intel Xeon), summing to 83 s.", "Together these used 3.6 vCPU-hours."]}}